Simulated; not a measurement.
{"formula": "MgTe", "space_group": "R-3m", "property": "phonon spectrum", "method": {"name": "harmonic phonons by finite displacements in r²SCAN+rVV10", "program": "The DFT code for the forces and phonopy 4.13 for the interpolation, with our own scripts for the force constants and sums", "known_error": "In our tests of r²SCAN on insulators without moments, the highest optical frequency at Γ, without any longitudinal shift, was typically 1.3% from the measured one (91 crystals) and the entropy at 298 K 1.2% (62), with nine in ten within about 6 and 4%, but one soft polar mode was 30% too low."}, "notes": ["The force constants are from frozen waves at 8 distinct wavevectors, on a superlattice that is at least 17 Å across.", "The LO–TO splitting is from Born charges and ε∞ found by perturbation theory with r²SCAN.", "The optical frequencies at Γ are without the shift of the longitudinal modes.", "The sums over the modes are given whether or not the crystal survives to each temperature, and leave out anharmonicity and thermal expansion.", "An instability between the calculated wavevectors could be missed, as could a weak one to a uniform strain.", "The Debye temperature is that of a Debye spectrum with the same mean frequency, and can lie far from the usual one, which rests on the sound waves.", "The dispersion's lines are in the reciprocal axes of the conventional cell, and run from Γ up to the wave that doubles the primitive cell. A point with * is interpolated, which is least sure for the lowest branches, and can make a real mode imaginary. At ζ = 0 the longitudinal modes have their shift for that direction.", "Wavevectors q are in the reciprocal axes of the conventional cell.", "The values leave out spin–orbit coupling.", "The remaining notes are on the crystal's structure and ground state.", "The gap in r²SCAN+rVV10 is typically 20 to 30% too narrow, by our tests.", "With spin–orbit coupling a gap in r²SCAN+rVV10 is usually too narrow, so it needn't be nearer the real one than the gap without."], "caution": "The crystal's structure or ground state is in some doubt; see the notes after the results.", "structure": {"cell": {"a": 4.633, "c": 21.359}, "sites": [["Mg", "6c", 0, 0, 0.1173], ["Te", "6c", 0, 0, 0.2526]], "relaxed_in": "r²SCAN+rVV10", "starting_structure": "a calculated one from the Alexandria database"}, "values": {"has_imaginary_modes": false, "highest_frequency_cm-1": 302, "optical_frequencies_at_gamma_cm-1": [63, 63, 106, 203, 230, 248, 248, 258, 258], "highest_longitudinal_frequency_at_gamma_cm-1": 298, "frequencies_at_zone_boundary_cm-1": {"q = (0, 0, 3/2)": [17, 17, 36, 62, 62, 102, 201, 248, 248, 257, 258, 258], "q = (0, 1/2, 1)": [34, 54, 71, 80, 113, 117, 191, 194, 235, 253, 294, 301], "q = (1/2, 0, 1/2)": [40, 59, 76, 79, 111, 116, 191, 195, 235, 252, 281, 298]}, "dispersion_cm-1": {"(ζ, 0, 0)": {"ζ = 0": [0, 0, 0, 63, 63, 106, 203, 230, 248, 258, 258, 298], "ζ = 3/8*": [36, 49, 77, 78, 104, 114, 191, 197, 235, 254, 284, 298], "ζ = 3/4": [35, 40, 64, 72, 93, 107, 192, 208, 240, 254, 276, 296], "ζ = 9/8*": [21, 29, 42, 66, 75, 104, 197, 229, 246, 256, 264, 280], "ζ = 3/2": [34, 54, 71, 80, 113, 117, 191, 194, 235, 253, 294, 301]}, "(ζ, ζ, 0)": {"ζ = 0": [0, 0, 0, 63, 63, 106, 203, 230, 248, 258, 258, 298], "ζ = 1/6*": [36, 45, 69, 80, 92, 109, 193, 199, 243, 255, 281, 294], "ζ = 1/4": [49, 60, 73, 92, 105, 114, 190, 192, 235, 255, 283, 288], "ζ = 1/3*": [59, 64, 67, 98, 112, 114, 186, 192, 230, 254, 284, 287], "ζ = 1/2": [34, 54, 71, 80, 113, 117, 191, 194, 235, 253, 294, 301]}, "(0, 0, ζ)": {"ζ = 0": [0, 0, 0, 63, 63, 106, 203, 248, 248, 255, 258, 258], "ζ = 3/8*": [7, 7, 13, 63, 63, 106, 203, 248, 248, 255, 258, 258], "ζ = 3/4*": [13, 13, 24, 62, 62, 105, 202, 248, 248, 256, 258, 258], "ζ = 9/8*": [16, 16, 33, 62, 62, 103, 201, 248, 248, 256, 258, 258], "ζ = 3/2": [17, 17, 36, 62, 62, 102, 201, 248, 248, 257, 258, 258]}}, "density_of_states": {"bin_width_cm-1": 20, "percent_of_modes": [1, 6, 10, 12, 7, 13, 0, 0, 0, 14, 2, 6, 11, 2, 14, 0]}, "mean_frequency_cm-1": 159, "mean_frequency_by_element_cm-1": {"Mg": 225, "Te": 92}, "debye_temperature_of_the_mean_frequency_K": 304, "widest_gap_cm-1": 68, "branch_groups": [{"branches": 6, "range_cm-1": [0, 118], "kinetic_energy_percent": {"Te": 90, "Mg": 10}}, {"branches": 6, "range_cm-1": [186, 302], "kinetic_energy_percent": {"Mg": 90, "Te": 10}}], "zero_point_energy_meV_per_atom": 29.5, "vibrational_free_energy_meV_per_atom": {"50 K": 28, "100 K": 23, "200 K": -1, "298 K": -35, "600 K": -182, "1000 K": -437}, "vibrational_entropy_J_per_K_mol_atoms": {"50 K": 6.5, "100 K": 15.3, "200 K": 28.7, "298 K": 37.8, "600 K": 54.7, "1000 K": 67.3}, "isochoric_heat_capacity_J_per_K_mol_atoms": {"50 K": 9.3, "100 K": 16.2, "200 K": 21.8, "298 K": 23.4, "600 K": 24.6, "1000 K": 24.8}, "isochoric_specific_heat_at_298_K_J_per_g_K": 0.309, "mean_on_site_force_constant_N_per_m": {"Mg": 79, "Te": 88}, "rms_displacement_along_one_axis_at_298_K_Å": {"Mg": 0.144, "Te": 0.136}, "rms_displacement_along_one_axis_at_0_K_Å": {"Mg": 0.063, "Te": 0.045}, "rms_displacement_by_axis_at_298_K_Å": {"Mg": {"c": 0.155, "perpendicular to c": 0.139}, "Te": {"c": 0.14, "perpendicular to c": 0.134}}}, "measured": ["Measured on MgTe (phase not stated): standard entropy 74.5 J/(mol K) (298 K).", "Measured on MgTe (phase not stated): standard entropy 74.48 J/(mol K) (298.15 K).", "Measured on MgTe (phase not stated): zone-centre LO phonon 292 cm⁻¹ (300 K, Raman spectroscopy)."], "ground_state": {"method": "r²SCAN+rVV10", "program": "dft", "energy_above_hull_meV_per_atom": 71, "magnetic_order": "none"}, "notes_on_the_results": {"notes": ["The zone's boundary is listed only where a wave doubles the cell. The softest mode there has 84% of its kinetic energy on Te and 16% on Mg, and moves the atoms mostly perpendicular to c.", "The remaining notes are on the crystal's structure and ground state.", "The crystal's relaxation began in space group P-3m1 with 12 atoms in the primitive cell, and ended within 0.03 Å of the higher symmetry of space group R-3m.", "The crystal lies 71 meV per atom above another structure of this formula, a measured one (COD 1538744) in space group P6_3mc."]}, "run_times": {"this_property": ["r²SCAN+rVV10 single point, 5 runs (4 atoms, 256 k-points): 13 to 33 s each on 4 vCPUs (Intel Xeon), summing to 2.1 min.", "r²SCAN+rVV10 single point, 24 runs: from 11 s (8 atoms, 128 k-points) to 30 s (16 atoms, 64 k-points) on 16 vCPUs, summing to 8.0 min.", "r²SCAN DFPT permittivity and Born charges with their ground state (4 atoms, 108 k-points, further k-points of its own for the field's response): 33 s on 4 vCPUs (Intel Xeon).", "phonopy, phonon spectrum and thermal properties from given force constants (4 atoms): 2 s on 4 vCPUs (AMD EPYC).", "phonopy, phonon density of states from given force constants (4 atoms): 2 s on 4 vCPUs (AMD EPYC).", "phonopy, phonon dispersion from given force constants (4 atoms): 2 s on 4 vCPUs (AMD EPYC).", "Together these used 2.3 vCPU-hours."]}}